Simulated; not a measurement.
{"formula": "CaRuO3", "space_group": "Pnma", "property": "magnetic moments under pressure", "method": {"name": "r²SCAN, from cells of slightly less and more volume with the shape and atoms relaxed, at 0 K", "program": "dft", "known_error": "In our tests of r²SCAN on three strongly magnetic metals, the net moment's fall with pressure was within 12% of the measured one in two of them, but three times too small in YFe₂, and in 29 crystals whose d ln m/d ln V was 1 or more, another meta-GGA found no magnetic order in half, and typically differed by a factor of two in the rest."}, "notes": ["The remaining notes are on the crystal's structure and ground state.", "Without a U, r²SCAN can turn an insulating oxide or halide with moments into a metal.", "r²SCAN can give a metal moments that are too large, or that the real one lacks, and can choose the wrong order."], "caution": "The crystal's structure or ground state is in some doubt; see the notes after the results.", "structure": {"cell": {"a": 5.548, "b": 7.655, "c": 5.338}, "sites": [["Ca", "4c", 0.0599, 0.25, 0.4836], ["Ru", "4a", 0, 0, 0], ["O", "4c", 0.4735, 0.25, 0.5963], ["O", "8d", 0.2024, 0.5482, 0.6976]], "relaxed_in": "r²SCAN", "starting_structure": "a measured one from the Crystallography Open Database"}, "values": {"log_moment_slope_with_log_volume": 0.04, "hydrostatic_bulk_modulus_GPa": 193}, "ground_state": {"method": "r²SCAN", "program": "dft", "energy_above_hull_meV_per_atom": 0, "magnetic_order": "ferromagnetic"}, "notes_on_the_results": {"notes": ["With 2% less and more volume (steps of 0.02 in ln V), and the shape and atoms relaxed, in the same magnetic order, the pressure changes by +4.02 and −3.71 GPa, which is a bulk modulus of 193 GPa. Each 1% of volume changes a by 0.26%, b by 0.33% and c by 0.41%.", "The integral of the spin density's size, which is 0.41 μB per atom, changes by −0.09% when squeezed and by +0.09% when stretched, so d ln m/d ln V is 0.04. The net moment doesn't change.", "The remaining notes are on the crystal's structure and ground state.", "The ground state leaves out spin–orbit coupling, which is strong on Ru, and can change or remove the moments, and with them the order and any gap."]}, "run_times": {"this_property": ["r²SCAN relaxation in a fixed cell, 8 runs (20 atoms, 392 k-points, spin-polarised): from 66 s (2 steps) to 5.6 min (5 steps) on 16 vCPUs, summing to 18 min."]}}